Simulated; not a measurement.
{"property": "binding of a point defect to a dislocation", "host": "AlAs", "host_structure": "zinc-blende", "dislocation": "30° Shockley partial", "burgers_vector": "1/6⟨112⟩, 2.32 Å long", "line": "⟨110⟩", "glide_plane": "{111}", "core": "As core", "form": "glide set, with its core atoms paired along the line", "defect": "Be in place of Al", "series": ["Substitutes for Al, and its vacancy, at the 30° Shockley partial (As core) in AlAs, by defect", "Be in place of Al at the dislocations of AlAs, by dislocation"], "definition": "The defect's energy in the perfect crystal less that at its best place found at the core, each over the same cell without it, so that a positive value means attraction. The defect is defined by the atoms added and removed, and may take any shape. The main value has the Fermi level at the middle of each method's own gap, and on each side the charge that HSE06 makes stable there, among those found. The cores' own bands keep their filling.", "cell": "A periodic cell of 576 atoms, 16.1 Å long along the line, has two straight dislocations of opposite sign, joined by a ribbon of intrinsic stacking fault. Each lies 19 Å from the nearest other, and the cell was strained to cancel its mean stress, except along the line. The two cores are chemically unlike, and can carry opposite charges, which shifts each one's electrostatic potential. One dislocation takes the defect.", "method": "Plane-wave PAW DFT in our DFT code, at 0 K, with no vibrations or spin–orbit coupling. Every run has a cutoff of 330 eV (the middle of its fade, and below the program's default for many elements), with our DFT code's larger frozen core for As, and Gaussian smearing of 0.01 eV. r²SCAN relaxed the structures, at its own lattice. The values in HSE06 and a dielectric-dependent r²SCAN hybrid (12.1% exact exchange, which is 1/ε∞ in r²SCAN) are single points on those. Each supercell's energy follows our DFT code's search for lower electronic states, magnetic ones included. The reference is a perfect supercell of 576 atoms with the same length along the line. Forces are under 0.02 eV/Å, at the k-point (¼, ¼, ¼). Charged cells have Kumagai and Oba's correction, with r²SCAN's static permittivity (a mean of 10.3), and the two cells are aligned by the potential at the atoms farthest from the cores. A charge counts only where our own test finds its carriers bound to the defect, and not spread through the cell or along a core. A carrier that only a hybrid's own relaxation would trap is missed.", "search": "At the core the learned potential PET-MAD made 67 relaxations, from unlike sites and from random leaps. At each charge of the main search another learned potential relaxed 47 starts. DFT relaxed 23 structures: the lowest of those and some sites picked for their strain or bonding, and at other charges its own lowest and some with a bond opened. The perfect crystal was searched likewise, with 4 in DFT.", "known_errors": "This kind of calculation missed its small check against measurements. In Si, r²SCAN binds neutral O 44% and neutral B 90% more strongly than measured, and neutral Au 53% more weakly, though measurements average over sites. A weaker check of sites, mostly against images of nitride alloys, passed with 9 of 10: in eight cases in GaN, AlN and diamond (four from one experiment) r²SCAN puts the solute on the observed side of the core, as its size alone would, and in GaN it picks the dislocation that gathers more Al, but not the one that gathers more Mg. Binding energies in other hosts, and the charge levels, are unchecked. In 15 repeats, a cell with 1.8 times the atoms changed r²SCAN's binding by 0.025 eV (3%) on average, and by up to 0.08 eV (20%) for a charged dopant in GaAs. In 5, a longer line changed it by 0.016 eV (1%) on average. In 29 random cases, two searches from different seeds, one twice as wide and neither with exchanges of atoms, gave main values within 0.05 eV in 25. For a vacancy and an interstitial in SiC they differed by 0.6 and 0.7 eV (19 and 66%). In 6 cases the energy at some charge differed by over 0.1 eV, so the other charges and the levels are less sure. On 67 bindings in 14 semiconductors, r²SCAN in VASP differed by 0.024 eV (2%) on average, and at most by 0.18 eV (43%), for Cu in InP. That leaves out five in which VASP ended in another spin state, and those in which it gave no value. In 58 tests of r²SCAN, PBEsol and RPBE on small cells, these settings gave forces within 0.5% of those at 600 eV with the default cores.", "doubts": ["A charged defect's binding here includes the electrostatic potential of a charged line, which depends on the distance to the other core, and in a real crystal on its screening."], "charge": {"at_the_core": -1, "in_the_perfect_crystal": -1}, "binding_energy_eV": {"r²SCAN": 0.31, "HSE06": 0.31, "dielectric-dependent r²SCAN hybrid": 0.32}, "agreement": "All find attraction. They span 0.01 eV, or 3% of their mean size.", "by_charge": {"+1": {"r²SCAN at the core": "changes the other dislocation's bonds, probably by passing carriers to it", "r²SCAN in the perfect crystal": "leaves holes in a band"}, "0": {"r²SCAN at the core": "leaves holes in a band", "r²SCAN in the perfect crystal": "leaves holes in a band"}, "−1": {"r²SCAN at the core": "4 As at 2.25–2.35 Å, 0.0 μB", "r²SCAN in the perfect crystal": "4 As at 2.31 Å, 0.0 μB", "binding_eV": {"r²SCAN": 0.31, "HSE06": 0.31}}, "−2": {"r²SCAN at the core": "4 As at 2.25–2.34 Å, 1.0 μB, but not stable while the clean core is neutral, so the core itself may hold these carriers", "r²SCAN in the perfect crystal": "not calculated"}, "−3": {"r²SCAN at the core": "4 As at 2.24–2.30 Å, 0.0 μB, but not stable while the clean core is neutral, so the core itself may hold these carriers", "r²SCAN in the perfect crystal": "not calculated"}}, "charge_levels": {"about": "Transitions between the charges that count, in eV above the perfect crystal's valence edge, so with no shallow, hydrogen-like ones. HSE06 has only the charges that r²SCAN makes stable in or near its gap, at the core or in the crystal. The core's are given only within the window in which the clean core stays neutral, as judged by the clean array's bands and by opening a bond to trap two carriers.", "r²SCAN": {"crystal's_gap": 1.81, "in_the_perfect_crystal": "none found", "window": [0.69, 1.05], "at_the_core": "none found", "binding_eV_with_the_Fermi_level_at_the_window's_ends": [0.31, 0.31]}, "HSE06": {"crystal's_gap": 2.09, "in_the_perfect_crystal": "none found", "window": [0.68, 1.34], "at_the_core": "none found", "binding_eV_with_the_Fermi_level_at_the_window's_ends": [0.31, 0.31]}}, "by_place": {"about": "r²SCAN's binding at each unlike place that it relaxed, with the charge −1 there and in the perfect crystal. It leaves out 1 where the defect didn't hold that charge or the other dislocation changed, which may be lower.", "columns": ["x from the core's middle (Å)", "y", "the clean site's volume (% over the crystal's)", "nearest atoms", "binding (eV)"], "rows": [[2.0, 0.1, -0.8, "4 As at 2.25–2.35 Å", 0.31], [-0.2, -3.3, 0.0, "4 As at 2.23–2.37 Å", 0.3], [-2.4, 0.1, -0.1, "4 As at 2.24–2.37 Å", 0.29], [1.9, 0.1, 7.8, "4 As at 2.30–2.40 Å", 0.21], [1.9, 0.1, -0.8, "4 As at 2.31–2.40 Å", 0.2], [1.0, -6.6, -2.7, "4 As at 2.25–2.30 Å", 0.18], [-8.9, 10.0, 0.1, "4 As at 2.30–2.32 Å", -0.02, "between the dislocations"]]}, "structures_in_r²SCAN": {"about": "Of the main states. Atoms are given in Å from the guest, with z along the line, and at the core y normal to {111}. The crystal's nearest neighbours are 2.46 Å apart. A Löwdin charge depends on its basis, and suits only a comparison of the two places.", "clean_core": {"period_ang": 8.03, "in_8.03_ang_of_line": {"rings_of_3_4_5_or_7_atoms": {"5": 3}, "atoms_without_their_four_usual_neighbours": {"As bonded to 3 Al and 1 As": 2}}, "shortest_and_longest_bonds_ang": {"Al–As": [2.41, 2.55], "As–As": [2.53, 2.53]}, "least_and_greatest_bond_angle_deg": [91, 125]}, "at_the_core": {"ang_from_the_core's_middle": 2.0, "side": "level with its middle", "clean_site's_Voronoi_volume_percent_over_the_crystal's": -0.8, "clean_site's_neighbours": {"As": 4}, "electron's_potential_energy_at_the_clean_site_over_the_far_atoms'_eV": -0.19, "nearest_atoms": "4 As at 2.25–2.35 Å", "ang_off_its_site": 0.04, "host_atoms_that_moved_over_0.3_bonds": 0, "Lowdin_charge_e": 1.38, "moment_added_to_the_cell_muB": 0.0, "charge_correction_eV": 0.07, "atoms": ["Be 0.00 0.00 0.00", "As -2.03 -0.94 -0.25", "As 1.16 -0.79 -1.77", "As -0.32 2.28 -0.35", "As 0.90 -0.78 2.03", "As -2.20 -0.99 -2.78", "Al -0.08 -0.01 -3.73", "Al 1.95 3.25 -0.25", "Al 3.25 0.00 2.03", "Al -1.54 3.17 1.54", "Al 1.25 -3.25 -1.73", "Al 3.42 0.01 -1.97", "Al -2.18 -3.34 0.37", "Al 1.19 -3.21 2.26", "Al -0.08 -0.02 4.18", "Al -4.17 0.01 0.70", "Al -1.55 3.18 -2.36", "As 3.17 2.46 1.80", "As -0.36 2.39 3.67"]}, "in_the_perfect_crystal": {"nearest_atoms": "4 As at 2.31 Å", "ang_off_its_site": 0.0, "host_atoms_that_moved_over_0.3_bonds": 0, "Lowdin_charge_e": 1.38, "moment_added_to_the_cell_muB": 0.0, "charge_correction_eV": 0.07, "atoms": ["Be 0.00 0.00 0.00", "As 0.00 2.31 0.00", "As -2.17 -0.77 0.00", "As 1.09 -0.77 -1.88", "As 1.09 -0.77 1.89", "Al -1.13 3.24 -1.96", "Al -3.43 -0.01 -1.96", "Al 1.15 -3.21 -1.99", "Al -2.30 -3.21 0.00", "Al -1.13 3.24 1.96", "Al -3.43 -0.01 1.96", "Al 1.15 -3.21 2.00", "Al 2.26 3.24 0.00", "Al 3.41 -0.01 -1.99", "Al 3.41 -0.01 2.00", "Al 0.02 -0.01 -3.96", "Al 0.02 -0.02 3.96"]}}, "run_times": ["r²SCAN relaxation of the host alone in the dipole's cell, with a search for lower electronic states, in our DFT code (576 atoms): 28 s on one H100.", "a search of a defect's sites and shapes, with the learned potential PET-MAD, 2 runs (576 atoms): 168 to 175 s each on 16 vCPUs (AMD EPYC).", "r²SCAN relaxation of the defect in the dipole's cell, with a search for lower electronic states, in our DFT code, 23 runs (576 atoms): 27 to 128 s each on one H100.", "relaxations with a learned potential, and not DFT, 8 runs (576 atoms): 4 to 11 s each on one shared H100.", "r²SCAN relaxation of the host after the guest has left, in the dipole's cell, with a search for lower electronic states, in our DFT code (576 atoms): 50 s on one H100.", "HSE06 single point of the defect in the dipole's cell, with a search for lower electronic states, in our DFT code, 3 runs (576 atoms): 53 to 60 s each on one H100.", "HSE06 single point of the host alone in the dipole's cell, with a search for lower electronic states, in our DFT code (576 atoms): 48 s on one H100.", "r²SCAN relaxation of carriers that the clean core traps, in the dipole's cell, with a search for lower electronic states, in our DFT code, 2 runs (576 atoms): 32 to 42 s each on one H100.", "HSE06 single point of carriers that the clean core traps, in the dipole's cell, with a search for lower electronic states, in our DFT code (576 atoms): 60 s on one H100.", "dielectric-dependent r²SCAN hybrid single point of the defect in the dipole's cell, with a search for lower electronic states, in our DFT code (576 atoms): 75 s on one H100.", "dielectric-dependent r²SCAN hybrid single point of the host alone in the dipole's cell, with a search for lower electronic states, in our DFT code (576 atoms): 67 s on one H100.", "r²SCAN relaxation of the host alone in the perfect supercell, with a search for lower electronic states, in our DFT code (576 atoms): 24 s on one H100.", "r²SCAN relaxation of the defect in the perfect supercell, with a search for lower electronic states, in our DFT code, 4 runs (576 atoms): 31 to 56 s each on one H100.", "HSE06 single point of the defect in the perfect supercell, with a search for lower electronic states, in our DFT code (576 atoms): 53 s on one H100.", "HSE06 single point of the host alone in the perfect supercell, with a search for lower electronic states, in our DFT code (576 atoms): 50 s on one H100.", "dielectric-dependent r²SCAN hybrid single point of the defect in the perfect supercell, with a search for lower electronic states, in our DFT code (576 atoms): 71 s on one H100.", "dielectric-dependent r²SCAN hybrid single point of the host alone in the perfect supercell, with a search for lower electronic states, in our DFT code (576 atoms): 72 s on one H100."]}